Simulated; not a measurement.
{"formula": "KNa4CuO2Te", "space_group": "P4/mmm", "property": "Bader charges", "method": {"name": "r²SCAN, with Bader's analysis of the density", "program": "our DFT code", "known_error": "In our tests on over 100 crystals, our DFT code's and VASP's mean charges of an element differed by 0.01 e in the median, and by about 0.3 e at most, in perchlorates, where our DFT code's match a calculation with all the electrons."}, "notes": ["A Bader charge is not an oxidation state: in a salt it's usually smaller, and in an alloy it also counts how the atoms share the space.", "Our own script averages the atoms' charges, and gives any maximum of the density on a bond between two like atoms of a non-metal or metalloid to those atoms.", "The values leave out spin–orbit coupling.", "The remaining notes are on the crystal's structure and ground state.", "r²SCAN binds monovalent Cu in oxides too weakly against divalent Cu and the metal, by about 0.1 eV for each Cu atom in our test against measurement. So it makes Cu₂O unstable against CuO and Cu, though the real one is stable.", "r²SCAN puts Cu's and Ag's filled d levels too high, so such a compound's gap is typically 0.6 to 1.1 eV too narrow, and can close.", "With spin–orbit coupling a gap in r²SCAN is usually too narrow, so it needn't be nearer the real one than the gap without."], "values": {"mean_charges_e": {"K": 0.74, "Na": 0.84, "Cu": 0.25, "O": -1.4, "Te": -1.57}, "mean_basin_volumes_Å3": {"K": 18.4, "Na": 10.9, "Cu": 34.1, "O": 20.5, "Te": 57.7}}, "structure": {"cell": {"a": 4.772, "c": 8.792}, "sites": [["K", "1a", 0, 0, 0], ["Na", "4i", 0, 0.5, 0.2638], ["Cu", "1b", 0, 0, 0.5], ["O", "2g", 0, 0, 0.2977], ["Te", "1c", 0.5, 0.5, 0]], "relaxed_in": "r²SCAN", "starting_structure": "a calculated one from the Open Quantum Materials Database"}, "ground_state": {"method": "r²SCAN", "program": "our DFT code", "energy_above_hull_meV_per_atom": 29, "magnetic_order": "none"}, "notes_on_the_results": {"notes": ["The basins leave out 3% of the cell, where the density is under 0.001 electrons per bohr³."]}, "run_times": {"this_property": ["Our DFT code, r²SCAN single point with Bader charges (9 atoms, 192 k-points): 11 s on 4 vCPUs (Intel Xeon)."]}}